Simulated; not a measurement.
{"formula": "CaGeO3", "space_group": "I4_1/a", "property": "point defect", "of": {"defect": "Li on Ca's site", "site": ["Ca", "8c", 0, 0, 0]}, "method": {"name": "DD-RSH-CAM supercell at one k-point, with the atoms held where r²SCAN left them after a search in PBEsol, and corrected for its size", "program": "VASP 6.6.1, with our DFT code for the band gap and the permittivities, and pydefect 0.10.1 for the correction", "known_error": "Four deep acceptors' levels were 0.4 to 1.2 eV deeper than measured."}, "notes": ["This Li has no valence electron left to give once the defect's charge is −1, so at +3 the further holes are on the host's atoms. Only the nearest neighbours are listed, so longer bonds may be left out.", "The remaining notes are on the crystal's structure and ground state.", "The measured crystal that matches it was made under high pressure, and may be only metastable at normal pressure.", "The gap in r²SCAN is typically 20 to 30% too narrow, by our tests."], "caution": "Some of these results are doubtful; see the notes after them.", "structure": {"origin_choice": 2, "cell": {"a": 12.519, "c": 12.363}, "sites": [["Ca", "8c", 0, 0, 0], ["Ca", "8e", 0, 0.25, 0.373], ["Ca", "16f", 0.1244, 0.0034, 0.2473], ["Ge", "4a", 0, 0.25, 0.125], ["Ge", "4b", 0, 0.25, 0.625], ["Ge", "8d", 0, 0, 0.5], ["Ge", "16f", 0.1266, 0.0148, 0.7429], ["O", "16f", 0.0305, 0.0666, 0.8292], ["O", "16f", 0.0406, 0.1468, 0.5346], ["O", "16f", 0.0423, 0.4569, 0.3606], ["O", "16f", 0.0677, 0.3332, 0.0331], ["O", "16f", 0.1391, 0.4739, 0.5563], ["O", "16f", 0.1717, 0.0384, 0.0503]], "relaxed_in": "r²SCAN", "starting_structure": "a measured one from the Crystallography Open Database"}, "values": {"host_band_gap_eV": 6.4, "stable_charges": null, "transition_levels": [{"charges": "+3/+2", "above_valence_band_eV": 1.86, "below_conduction_band_eV": 4.54}, {"charges": "+2/0", "above_valence_band_eV": null, "below_conduction_band_eV": null}, {"charges": "0/-1", "above_valence_band_eV": 2.38, "below_conduction_band_eV": 4.02}]}, "ground_state": {"method": "r²SCAN", "program": "our DFT code", "energy_above_hull_meV_per_atom": 0, "magnetic_order": "none"}, "notes_on_the_results": {"notes": ["Charges from +3 to −1 were calculated, in a supercell of 80 atoms whose images lie 10.8 Å apart. There, at one mean-value k-point, away from Γ, VASP relaxed 21 defect structures with PBEsol, and then, with r²SCAN, the best at each charge that the defect held. A relaxation stops, often at its first step in the second functional, once it is predicted to gain under 4 meV more in the first or 8 meV in the second, and that gain is counted. One that runs out of steps may have up to 50 meV left. The size correction (after Kumagai and Oba) uses a static permittivity of 10.0 to 10.4 by axis. Of three sites it is on the one that is lowest at a charge of −1, by 0.15 and 0.33 eV in PBEsol. Its other charges were started only there, and on another site its levels may differ.", "VASP then ran DD-RSH-CAM on six of the defect's structures and on the perfect cell, with the atoms held. Those are the states that were stable in r²SCAN or might become so, and the hybrid hasn't tested any other charge. The valence-band top is the perfect cell's highest level, moved by r²SCAN's step from its k-point to the true top, and the gap of 6.4 eV is DD-RSH-CAM's by our DFT code. DD-RSH-CAM's share of exact exchange falls from 100% at short range to 29% at long range, which is the inverse of the crystal's electronic permittivity, and is half way between at 0.3 Å.", "The study in r²SCAN has these doubts. The closed shell at a charge of +1 came out unstable beside a stable open one, from whose structure it wasn't started. So a lower form or spin of it may have been missed, and its energy and levels aren't settled. By this method a hole also traps itself in the perfect crystal, by 0.90 eV, so no more than the rest of its depth binds it to the defect. The hybrid ran only on its structures, so a level beside a charge of +1 isn't settled here either.", "As the Fermi level rises through the gap, the defect's charge seems to go from +3 to +2, then 0, then −1. (+3/+2) lies 1.86 eV above the valence-band top and 4.54 eV below the conduction-band bottom. (+2/0) isn't settled, and came out 2.09 eV above the valence-band top and 4.31 eV below the conduction-band bottom. It takes more than one electron at once (negative U), and there the charge +1 lies 0.12 eV higher. (0/−1) lies 2.38 eV above the valence-band top and 4.02 eV below the conduction-band bottom.", "Counting from the valence-band top, the study from r²SCAN's energies, in HSE06's gap of 4.6 eV, has (+3/+2) at 0.49 eV; (+2/0) unsettled at 0.50 eV; (0/−1) at 1.53 eV. That puts (+3/+2) 4.09 eV and (0/−1) 3.05 eV below HSE06's conduction-band bottom. That study's energy at a charge of 0 isn't plain r²SCAN's, whose self-interaction tends to spread a carrier. The trapped hole's energy is taken from its orbital, as calculated in the same structure without that carrier. Not all of that study's levels are settled.", "At a charge of −1, it has 6 O at 2.18 to 2.24 Å, where Ca had 6 O at 2.29 Å. At a charge of 0, with one unpaired electron and 80% of the atoms' spin on one O, it has 6 O at 2.04 to 2.43 Å, where Ca had 6 O at 2.29 Å. At a charge of +2, with one unpaired electron and 65% of the atoms' spin on one O, it has 4 O at 1.91 to 2.00 Å, where Ca had 6 O at 2.29 Å (of which 2 O are now 2.54 to 2.62 Å away), and lies 0.6 Å off the site, and one O atom has moved 1.9 Å off its site, and two O have formed a bond of 1.41 Å. At a charge of +3, it has 4 O at 1.88 to 2.01 Å, where Ca had 6 O at 2.29 Å (of which 2 O are now 2.59 to 2.62 Å away), and lies 0.8 Å off the site, and one O atom has moved 2.0 Å off its site, and two O have formed a bond of 1.45 Å.", "At a charge of +2, DD-RSH-CAM leaves a force of 3.1 eV/Å, net of any in the perfect cell, on an atom, so that state might gain up to some tenths of an eV by relaxing. With self-interaction taken out, the study in r²SCAN traps a hole 1.53 eV from the valence-band top, at a charge of 0. Methods can differ by half an eV or more on such a carrier, even on one structure.", "In the study in r²SCAN, the last hole at a charge of +3 is bound hardly more deeply, if at all, than one that traps itself in the perfect crystal, which gains 0.90 eV with its self-interaction avoided. So it may belong or pass to the host, and that charge may not be stable. In our tests on nine oxides of Zn, Cd or main-group metals, DD-RSH-CAM's gap was always wider than the measured one, by 0.7 eV on average. So this gap may be too wide, and levels may lie nearer one edge or both than is given."]}, "run_times": {"this_property": ["Our DFT code, r²SCAN DFPT permittivity and Born charges with their ground state (80 atoms, 16 k-points, further k-points of its own for the field's response): 51 s on 16 vCPUs (AMD EPYC).", "Our DFT code, RPA@r²SCAN dielectric matrix at one q-point with its ground state (80 atoms, 1 k-point, 4,042 empty bands, 100 eV screening cutoff): 6.8 min on 16 vCPUs (AMD EPYC).", "Our DFT code, DD-RSH-CAM single point (80 atoms, 4 k-points): 4.2 min on 32 vCPUs (AMD EPYC).", "Our DFT code, r²SCAN single point (80 atoms, 16 k-points): 16 s on 16 vCPUs (AMD EPYC).", "Our DFT code, HSE06 single point (80 atoms, 4 k-points): 3.2 min on 32 vCPUs (AMD EPYC).", "Our DFT code, r²SCAN single point with band energies (80 atoms, 3×3×3 k-mesh, bands at 4 k-points): 24 s on 16 vCPUs (AMD EPYC).", "Our DFT code, r²SCAN DFPT Γ-point phonons, permittivity and Born charges with their ground state (80 atoms, 16 k-points, further k-points of its own for the field's response): 5.7 min on 16 vCPUs (AMD EPYC).", "pydefect, finite-size charge corrections, 34 runs: 2 to 4 s each on 4 vCPUs, summing to 73 s.", "Its runs, timed or not, include those on the perfect crystal, and the semilocal search for the defect's structures."]}}